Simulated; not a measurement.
{"formula": "SrAl2Si2O8", "space_group": "P2_1/c", "property": "electric field gradients and quadrupole couplings", "method": {"name": "r²SCAN", "program": "dft", "known_error": "In our tests on 74 crystals, 83 quadrupole couplings of various elements lay typically 10% from the measured ones, and within 25% four times in five, though small ones can be far off."}, "notes": ["The gradients are for atoms at rest. Vzz is the tensor's principal value of largest size. A coupling is the size of eQVzz/h, for the isotope's tabulated quadrupole moment Q (Stone, IAEA, INDC(NDS)-0833, 2021). A site's number counts its element's sites in the structure's order.", "The remaining notes are on the crystal's structure and ground state.", "The gap in r²SCAN is typically 20 to 30% too narrow, by our tests."], "structure": {"cell": {"a": 8.347, "b": 9.39, "c": 8.904, "beta": 90.3}, "sites": [["Sr", "4e", 0.2495, 0.0882, 0.1098], ["Al", "4e", 0.0704, 0.6937, 0.0552], ["Al", "4e", 0.4313, 0.075, 0.7317], ["Si", "4e", 0.0607, 0.08, 0.7401], ["Si", "4e", 0.4438, 0.6998, 0.0607], ["O", "4e", 0.0065, 0.0745, 0.3104], ["O", "4e", 0.0565, 0.6309, 0.6241], ["O", "4e", 0.0594, 0.1905, 0.6004], ["O", "4e", 0.2402, 0.0755, 0.8127], ["O", "4e", 0.2662, 0.653, 0.0106], ["O", "4e", 0.4314, 0.1906, 0.5787], ["O", "4e", 0.446, 0.6353, 0.6203], ["O", "4e", 0.4897, 0.0928, 0.3077]], "relaxed_in": "r²SCAN", "starting_structure": "a calculated one from the Open Quantum Materials Database"}, "values": {"sites": {"Sr": {"Vzz_1e21_V_per_m2": 4.5, "asymmetry": 0.73, "isotope": "87Sr", "quadrupole_coupling_size_MHz": 33.2, "highest_NQR_line_MHz": 5.28}, "Al1": {"Vzz_1e21_V_per_m2": -0.9, "asymmetry": 0.37, "Vzz_axis": "at 19° to its shortest bond (to O)", "isotope": "27Al", "quadrupole_coupling_size_MHz": 3.18, "highest_NQR_line_MHz": 0.931}, "Al2": {"Vzz_1e21_V_per_m2": 0.92, "asymmetry": 0.12, "Vzz_axis": "at 78° to its shortest bond (to O)", "isotope": "27Al", "quadrupole_coupling_size_MHz": 3.25, "highest_NQR_line_MHz": 0.973}, "Si1": {"Vzz_1e21_V_per_m2": 0.78, "asymmetry": 0.14}, "Si2": {"Vzz_1e21_V_per_m2": -0.93, "asymmetry": 0.21}, "O1": {"Vzz_1e21_V_per_m2": 5.38, "asymmetry": 0.72, "isotope": "17O", "quadrupole_coupling_size_MHz": 3.33, "highest_NQR_line_MHz": 0.923}, "O2": {"Vzz_1e21_V_per_m2": 4.87, "asymmetry": 0.65, "isotope": "17O", "quadrupole_coupling_size_MHz": 3.01, "highest_NQR_line_MHz": 0.844}, "O3": {"Vzz_1e21_V_per_m2": 5.75, "asymmetry": 0.65, "isotope": "17O", "quadrupole_coupling_size_MHz": 3.56, "highest_NQR_line_MHz": 0.999}, "O4": {"Vzz_1e21_V_per_m2": 4.95, "asymmetry": 0.41, "isotope": "17O", "quadrupole_coupling_size_MHz": 3.07, "highest_NQR_line_MHz": 0.892}, "O5": {"Vzz_1e21_V_per_m2": 6.11, "asymmetry": 0.16, "isotope": "17O", "quadrupole_coupling_size_MHz": 3.78, "highest_NQR_line_MHz": 1.13}, "O6": {"Vzz_1e21_V_per_m2": 5.86, "asymmetry": 0.72, "isotope": "17O", "quadrupole_coupling_size_MHz": 3.62, "highest_NQR_line_MHz": 1.0}, "O7": {"Vzz_1e21_V_per_m2": 5.27, "asymmetry": 0.55, "isotope": "17O", "quadrupole_coupling_size_MHz": 3.26, "highest_NQR_line_MHz": 0.93}, "O8": {"Vzz_1e21_V_per_m2": 5.6, "asymmetry": 0.72, "isotope": "17O", "quadrupole_coupling_size_MHz": 3.47, "highest_NQR_line_MHz": 0.962}}}, "ground_state": {"method": "r²SCAN", "program": "dft", "energy_above_hull_meV_per_atom": 0, "magnetic_order": "none"}, "notes_on_the_results": {"notes": ["By Löwdin's projections, Al1's p orbital along the axis of Vzz holds 0.39 electrons, and the two across it 0.38 each on average; Al2's p orbital along the axis of Vzz holds 0.37 electrons, and the two across it 0.40 each on average. These counts move charge from anions to cations, so they compare only between sites with like neighbours, and to about 0.03 electron. In our tests an imbalance of under 0.2 electron followed the gradient poorly."]}, "run_times": {"this_property": ["r²SCAN single point with electric field gradients (52 atoms, 54 k-points): 21 s on 16 vCPUs (AMD EPYC).", "r²SCAN single point (52 atoms, 54 k-points): 40 s on 16 vCPUs (AMD EPYC).", "Together these used 16 vCPU-minutes."]}}